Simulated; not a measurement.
{"formula": "Pd7SnAs2Te2", "space_group": "I4/mmm", "property": "orbital make-up of the electronic states", "method": {"name": "r²SCAN, with Löwdin's projections of the states", "program": "our DFT code", "known_error": "In our tests on 61 crystals, our DFT code and VASP agreed within 0.05 eV on a centre and 1 point on a share nine times in ten, but another choice of orbitals often changes a share by 10 to 60% of itself, and typically moves a centre by 0.1 eV, or by 0.3 for an early metal's d and 0.7 for a metal's p."}, "notes": ["Our DFT code projects the states on free atoms' orbitals, made orthogonal by Löwdin's method, and our own script averages over energy, so counts and shares are approximate.", "A shell's centre is the mean energy of the middle 80% of its filled states, over all its element's atoms, and its marks are the means around their 10% and 90% points. Its count includes its share of the bonds, so a formally empty shell has one too.", "Energies are from the Fermi level, and states are counted down to −12 eV, or −17 for Sn 5s, Sn 5p, As 4s, As 4p, Te 5s and Te 5p. A shell may have gaps between its marks, so its centre is a mean and needn't be a level. Weight in a distant band can pull a mark far out, and the centre too.", "Densities of states are of both spins, and are converged to about 5%, except beside narrow peaks and in dips. Those at the Fermi level are averaged over about 0.1 eV, so beside a steep edge they take in its tail.", "The rest of the states lies in shells that aren't named, such as most elements' outer s, or in no orbital, as between the atoms. Most metals' empty p shells aren't projected on, so their neighbours' counts and shares take in part of that weight.", "These states are calculated without spin–orbit coupling, which would split Sn 5p and Te 5p."], "structure": {"cell": {"a": 3.957, "c": 29.618}, "sites": [["Pd", "2a", 0, 0, 0], ["Pd", "4e", 0, 0, 0.2007], ["Pd", "8g", 0, 0.5, 0.0698], ["Sn", "2b", 0, 0, 0.5], ["As", "4e", 0, 0, 0.1189], ["Te", "4e", 0, 0, 0.2917]], "relaxed_in": "r²SCAN", "starting_structure": "a calculated one from the Alexandria database"}, "values": {"filled_shells": {"Pd 4d": {"electrons_per_atom": 9.2, "centre_eV": -3.5, "lower_mark_eV": -5.4, "upper_mark_eV": -1.8}, "Sn 5s": {"electrons_per_atom": 1.4, "centre_eV": -7.99, "lower_mark_eV": -9.8, "upper_mark_eV": -1.3}, "Sn 5p": {"electrons_per_atom": 2.6, "centre_eV": -4.38, "lower_mark_eV": -6.3, "upper_mark_eV": -1.0}, "As 4s": {"electrons_per_atom": 1.7, "centre_eV": -11.63, "lower_mark_eV": -12.4, "upper_mark_eV": -5.3}, "As 4p": {"electrons_per_atom": 3.4, "centre_eV": -3.87, "lower_mark_eV": -6.1, "upper_mark_eV": -0.9}, "Te 5s": {"electrons_per_atom": 1.8, "centre_eV": -11.64, "lower_mark_eV": -12.6, "upper_mark_eV": -6.4}, "Te 5p": {"electrons_per_atom": 4.1, "centre_eV": -3.42, "lower_mark_eV": -5.7, "upper_mark_eV": -0.7}}, "states_at_the_fermi_level_per_eV_per_atom": 0.32, "mean_states_per_eV_per_atom_in_ranges_from_the_fermi_level": {"−1.5 to 0 eV": 0.44, "−0.3 to 0 eV": 0.28, "0 to 0.3 eV": 0.49, "0 to 1.5 eV": 0.48}, "shares_at_the_fermi_level_percent": {"Pd 4d": 39, "Te 5p": 25, "As 4p": 18, "Sn 5p": 8, "As 4s": 2, "Te 5s": 1, "the rest": 7}, "states_at_the_fermi_level_per_eV_per_atom_of_its_element": {"Pd 4d": 0.21, "Sn 5s": 0.016, "Sn 5p": 0.3, "As 4s": 0.038, "As 4p": 0.34, "Te 5s": 0.016, "Te 5p": 0.49}}, "ground_state": {"method": "r²SCAN", "program": "our DFT code", "energy_above_hull_meV_per_atom": 21, "magnetic_order": "none"}, "notes_on_the_results": {"notes": ["Within 1.5 eV of the Fermi level the density of states, per eV and atom and averaged over about 0.1 eV, is highest (0.83) at −1.40 eV. Within 1.5 eV of the Fermi level it is lowest (0.27) at −0.15 eV."]}, "run_times": {"this_property": ["Our DFT code, r²SCAN single point with density of states (12 atoms, 9×9×9 k-mesh, 17×17×17 k-mesh for the density of states): 55 s on 16 vCPUs (AMD EPYC)."]}}